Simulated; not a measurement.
{"material": "amorphous Hf₀.₈Al₀.₂O₁.₉ on Ge", "family": "amorphous insulators on silicon, germanium and other cubic channels", "design": {"channel": "Ge", "host": "Hf", "guest": "Al", "share": 0.2, "nitrogen": 0}, "what": "one cell of amorphous Hf₀.₈Al₀.₂O₁.₉", "formula": "Al8Hf32O76", "method": "Quenched from the melt with the learned potential PET-MAD, which also gave the vibrations, and relaxed with its cell in r²SCAN (our DFT code). The gap with vibrations is from one snapshot, so its difference from the gap at rest is noisy. A gap is at Γ. It passes over one filled level for every 20 anions, and up to as many empty ones that are spread over fewer than ten atoms. The optical permittivity is from r²SCAN in VASP.", "check_against_measurements": {"summary": "This method failed its check, against internal photoemission from one group on 12 channels and photoemission from seven groups on silicon. Between channels, a change in the insulator's conduction edge over the channel's valence edge was 0.68 eV off (root mean square), where 0.5 was allowed and predicting no change gives 0.70. A change of insulator was 0.69 eV off for electrons, against 0.64, and 0.87 for holes, against 0.92. Without silica, both were about twice as far off as predicting no change. Against internal photoemission, the conduction edges of insulators other than silica lay 0.5 eV too low on silicon, on average, and 0.5 eV too high on germanium. Barriers for holes were 0.7 eV too high on average, and Al₂O₃'s and HfO₂'s on silicon 0.9 to 2.3 eV too high. Nine of the alloy channels weren't compared, SiGe among them. The channel's gap, which the barrier for electrons subtracts, is unchecked, as are the density, the permittivity and the bonds.", "properties": {}}, "caveats": ["By our own rule, a cell is partly crystallised if its cations' strongest Bragg peak is over half a perfect crystal's. Glassy ones have 0.15 to 0.4 of it, and some lie between.", "The hybrid's gaps of these glasses can miss those of real films by about 2 eV either way. Silica's is 9.9 eV against a measured 8.9 (Afanas'ev and Stesmans, 2000)."], "quench_ps": 13.8, "partly_crystallised": false, "density_g_cm3": 7.706, "optical_permittivity_zz": 3.814, "gap_ev": {"r2scan": 4.572, "hse06": 5.661, "dielectric_dependent_pbe0": 6.54, "dielectric_dependent_pbe0_with_vibrations": 6.411}, "cations": {"Al": {"anions_around": 4.0, "median_bond_angstrom": 1.783}, "Hf": {"anions_around": 6.156, "median_bond_angstrom": 2.097}}, "largest_force_left_ev_angstrom": 0.04, "structure_from_learned_potential": {"lattice_angstrom": [[11.543, 0.0, 0.0], [0.0, 11.543, 0.0], [0.0, 0.0, 11.543]], "sites_fractional": [["O", 0.6176, 0.1752, 0.3747], ["O", 0.8374, 0.0589, 0.441], ["O", 0.9571, 0.6347, 0.5778], ["O", 0.2634, 0.3309, 0.5524], ["Hf", 0.3152, 0.4878, 0.4803], ["Hf", 0.1702, 0.937, 0.5216], ["Al", 0.6304, 0.6424, 0.9143], ["Hf", 0.8222, 0.2771, 0.1111], ["O", 0.2165, 0.5628, 0.0105], ["O", 0.9041, 0.4398, 0.1598], ["O", 0.9949, 0.9082, 0.4807], ["Hf", 0.5058, 0.8924, 0.9136], ["O", 0.8452, 0.4313, 0.6891], ["O", 0.12, 0.4702, 0.217], ["Al", 0.7673, 0.152, 0.3431], ["Hf", 0.8792, 0.9093, 0.3426], ["Al", 0.696, 0.6835, 0.4464], ["O", 0.0713, 0.3265, 0.7838], ["O", 0.3103, 0.3764, 0.8276], ["Hf", 0.0743, 0.1657, 0.7361], ["O", 0.6245, 0.8835, 0.1734], ["Hf", 0.2086, 0.9821, 0.9714], ["O", 0.47, 0.7915, 0.0525], ["Hf", 0.3226, 0.2375, 0.9463], ["O", 0.0267, 0.6685, 0.3362], ["O", 0.8015, 0.9329, 0.6958], ["Hf", 0.4874, 0.5772, 0.2799], ["O", 0.6484, 0.6669, 0.295], ["O", 0.3987, 0.5781, 0.1285], ["O", 0.4622, 0.9434, 0.3784], ["O", 0.2337, 0.8119, 0.4131], ["O", 0.3446, 0.4511, 0.3066], ["O", 0.6983, 0.6491, 0.0577], ["Hf", 0.3826, 0.6167, 0.7659], ["O", 0.7597, 0.584, 0.8636], ["O", 0.385, 0.4924, 0.6448], ["O", 0.7705, 0.1665, 0.7633], ["O", 0.2898, 0.8964, 0.1151], ["O", 0.4283, 0.1965, 0.8005], ["Hf", 0.5005, 0.0813, 0.4703], ["Hf", 0.6395, 0.8396, 0.6686], ["Hf", 0.3527, 0.0371, 0.7347], ["O", 0.4248, 0.7491, 0.2854], ["Hf", 0.782, 0.0846, 0.6026], ["O", 0.9397, 0.1876, 0.6273], ["O", 0.9819, 0.4405, 0.4302], ["O", 0.8108, 0.7896, 0.4479], ["O", 0.9788, 0.5253, 0.8849], ["Hf", 0.6698, 0.0461, 0.1102], ["O", 0.1799, 0.043, 0.3692], ["Hf", 0.2758, 0.4466, 0.1349], ["Hf", 0.5016, 0.2503, 0.2298], ["Hf", 0.8258, 0.0303, 0.8766], ["O", 0.9658, 0.6577, 0.0865], ["O", 0.1258, 0.8119, 0.9702], ["O", 0.5235, 0.3441, 0.5512], ["O", 0.199, 0.5974, 0.7754], ["O", 0.8111, 0.1268, 0.0179], ["Hf", 0.8529, 0.5352, 0.0098], ["Al", 0.0338, 0.5761, 0.4628], ["O", 0.4099, 0.7302, 0.6439], ["Hf", 0.975, 0.8399, 0.0752], ["O", 0.7881, 0.3785, 0.9836], ["Hf", 0.3999, 0.3174, 0.6726], ["O", 0.8574, 0.8859, 0.9688], ["O", 0.7435, 0.2561, 0.5552], ["O", 0.3832, 0.0173, 0.9267], ["O", 0.5059, 0.5705, 0.8734], ["Hf", 0.1155, 0.0981, 0.2015], ["O", 0.0571, 0.0022, 0.0643], ["O", 0.1725, 0.1021, 0.5992], ["O", 0.4388, 0.6072, 0.444], ["Hf", 0.926, 0.8018, 0.61], ["Hf", 0.4103, 0.7874, 0.4755], ["O", 0.193, 0.3445, 0.0106], ["O", 0.2395, 0.127, 0.0869], ["Al", 0.8335, 0.2882, 0.6805], ["O", 0.1102, 0.8169, 0.6323], ["O", 0.6122, 0.7741, 0.8338], ["O", 0.6428, 0.992, 0.9455], ["O", 0.8194, 0.2897, 0.3109], ["Hf", 0.147, 0.4536, 0.874], ["Al", 0.0582, 0.6061, 0.1941], ["Hf", 0.8772, 0.5854, 0.7392], ["Al", 0.1308, 0.7837, 0.3078], ["Hf", 0.9983, 0.3561, 0.2889], ["Hf", 0.1454, 0.7662, 0.7971], ["O", 0.6993, 0.5357, 0.4798], ["O", 0.8392, 0.8098, 0.2008], ["O", 0.6258, 0.0113, 0.5709], ["O", 0.9858, 0.0534, 0.827], ["Hf", 0.3022, 0.7174, 0.0535], ["O", 0.9703, 0.7439, 0.7785], ["O", 0.1448, 0.2564, 0.3212], ["Hf", 0.2418, 0.1915, 0.4472], ["O", 0.5015, 0.0731, 0.1667], ["O", 0.038, 0.8991, 0.2534], ["O", 0.3418, 0.9388, 0.5693], ["O", 0.4018, 0.3133, 0.0999], ["O", 0.181, 0.5774, 0.4909], ["Al", 0.7013, 0.7486, 0.1749], ["O", 0.3923, 0.1507, 0.5896], ["O", 0.7655, 0.7146, 0.6602], ["O", 0.2131, 0.1365, 0.8522], ["O", 0.4967, 0.9386, 0.7426], ["Hf", 0.4472, 0.9006, 0.2025], ["O", 0.9836, 0.2081, 0.1742], ["O", 0.3923, 0.1883, 0.3595], ["Hf", 0.6588, 0.3763, 0.4544], ["O", 0.329, 0.7517, 0.8815], ["O", 0.5696, 0.4042, 0.2984], ["O", 0.5893, 0.7777, 0.5124], ["O", 0.1763, 0.7071, 0.1853], ["O", 0.6571, 0.2249, 0.1476], ["O", 0.7915, 0.0408, 0.2388], ["O", 0.2187, 0.9308, 0.7927]]}, "structure_after_r2scan": {"lattice_angstrom": [[11.573, 0.029, 0.006], [0.029, 11.639, 0.123], [0.006, 0.123, 11.429]], "sites_fractional": [["O", 0.6147, 0.1706, 0.3782], ["O", 0.8442, 0.0642, 0.4396], ["O", 0.956, 0.6354, 0.5763], ["O", 0.2689, 0.3275, 0.5516], ["Hf", 0.313, 0.4875, 0.4815], ["Hf", 0.1718, 0.9378, 0.5216], ["Al", 0.6305, 0.645, 0.9131], ["Hf", 0.821, 0.2797, 0.1131], ["O", 0.2104, 0.5609, 0.0156], ["O", 0.9113, 0.4379, 0.157], ["O", 0.997, 0.9063, 0.479], ["Hf", 0.5177, 0.899, 0.9132], ["O", 0.8478, 0.4305, 0.6894], ["O", 0.1211, 0.4713, 0.2231], ["Al", 0.7636, 0.1529, 0.3427], ["Hf", 0.8779, 0.9119, 0.3435], ["Al", 0.6924, 0.687, 0.4497], ["O", 0.0711, 0.3256, 0.7866], ["O", 0.3093, 0.3763, 0.8299], ["Hf", 0.0791, 0.1685, 0.7362], ["O", 0.6222, 0.8843, 0.1561], ["Hf", 0.207, 0.9815, 0.9696], ["O", 0.4656, 0.7922, 0.0442], ["Hf", 0.3223, 0.2387, 0.95], ["O", 0.0229, 0.6655, 0.3357], ["O", 0.8102, 0.9362, 0.6958], ["Hf", 0.4875, 0.5762, 0.2787], ["O", 0.6445, 0.6741, 0.2967], ["O", 0.398, 0.5744, 0.1272], ["O", 0.4702, 0.9346, 0.3713], ["O", 0.2311, 0.8116, 0.4139], ["O", 0.3474, 0.4478, 0.3091], ["O", 0.697, 0.6514, 0.0587], ["Hf", 0.3741, 0.6128, 0.7633], ["O", 0.7587, 0.585, 0.8633], ["O", 0.3842, 0.4893, 0.6449], ["O", 0.7775, 0.1689, 0.7603], ["O", 0.2874, 0.8942, 0.1136], ["O", 0.4305, 0.196, 0.807], ["Hf", 0.4964, 0.0684, 0.4715], ["Hf", 0.6489, 0.8436, 0.6689], ["Hf", 0.3545, 0.0381, 0.7372], ["O", 0.4201, 0.7466, 0.2766], ["Hf", 0.7849, 0.0872, 0.6002], ["O", 0.947, 0.1881, 0.6236], ["O", 0.9774, 0.4361, 0.4318], ["O", 0.8031, 0.797, 0.4506], ["O", 0.9755, 0.5202, 0.8891], ["Hf", 0.6691, 0.0508, 0.1072], ["O", 0.1768, 0.0448, 0.3699], ["Hf", 0.275, 0.4439, 0.1383], ["Hf", 0.5034, 0.2489, 0.233], ["Hf", 0.8314, 0.0369, 0.8782], ["O", 0.9627, 0.6594, 0.0874], ["O", 0.1212, 0.8158, 0.9687], ["O", 0.5293, 0.3495, 0.5542], ["O", 0.1912, 0.5919, 0.7741], ["O", 0.8138, 0.1323, 0.0191], ["Hf", 0.8499, 0.5379, 0.0134], ["Al", 0.0288, 0.5709, 0.4625], ["O", 0.377, 0.7277, 0.6369], ["Hf", 0.9747, 0.8408, 0.0771], ["O", 0.7751, 0.3867, 0.9926], ["Hf", 0.4059, 0.3162, 0.6742], ["O", 0.857, 0.8908, 0.9706], ["O", 0.7494, 0.2581, 0.5511], ["O", 0.3842, 0.0086, 0.9258], ["O", 0.5062, 0.5795, 0.8667], ["Hf", 0.1149, 0.0974, 0.2009], ["O", 0.0569, 0.0026, 0.0664], ["O", 0.1791, 0.1001, 0.6013], ["O", 0.4356, 0.6069, 0.4416], ["Hf", 0.9287, 0.8011, 0.612], ["Hf", 0.407, 0.7844, 0.4706], ["O", 0.1917, 0.343, 0.016], ["O", 0.2399, 0.1251, 0.0858], ["Al", 0.8418, 0.2889, 0.6748], ["O", 0.1096, 0.8206, 0.635], ["O", 0.6213, 0.7797, 0.8358], ["O", 0.6474, 0.0055, 0.9377], ["O", 0.8164, 0.2901, 0.3083], ["Hf", 0.1439, 0.4523, 0.8772], ["Al", 0.0584, 0.6053, 0.1929], ["Hf", 0.8779, 0.5829, 0.7403], ["Al", 0.1265, 0.7802, 0.3108], ["Hf", 0.0005, 0.3543, 0.2902], ["Hf", 0.1469, 0.7641, 0.7985], ["O", 0.6996, 0.539, 0.4793], ["O", 0.8367, 0.8125, 0.2028], ["O", 0.6319, 0.0087, 0.5689], ["O", 0.9929, 0.0584, 0.8326], ["Hf", 0.3013, 0.7146, 0.0553], ["O", 0.9719, 0.738, 0.78], ["O", 0.1499, 0.2588, 0.3205], ["Hf", 0.2445, 0.1906, 0.4476], ["O", 0.5013, 0.0742, 0.1637], ["O", 0.0359, 0.8961, 0.2546], ["O", 0.3494, 0.948, 0.5559], ["O", 0.4016, 0.3118, 0.1024], ["O", 0.1759, 0.5712, 0.4894], ["Al", 0.701, 0.7521, 0.1732], ["O", 0.4016, 0.1516, 0.5937], ["O", 0.7689, 0.7167, 0.6619], ["O", 0.2185, 0.1351, 0.8513], ["O", 0.4968, 0.9345, 0.7398], ["Hf", 0.4463, 0.9, 0.1953], ["O", 0.9837, 0.2073, 0.1786], ["O", 0.3932, 0.1797, 0.3597], ["Hf", 0.6624, 0.3805, 0.4541], ["O", 0.3154, 0.7382, 0.8812], ["O", 0.5716, 0.4049, 0.2979], ["O", 0.5829, 0.7715, 0.5237], ["O", 0.1735, 0.7075, 0.1865], ["O", 0.6574, 0.225, 0.1503], ["O", 0.7832, 0.0391, 0.2419], ["O", 0.2223, 0.9295, 0.791]]}, "run_times": ["r²SCAN and HSE06 on the channel's crystal in our DFT code (8 atoms): 44 s on 16 vCPUs (Intel Xeon).", "melt, quench and vibrations of the glass with PET-MAD, 6 runs (116 atoms): 1,861 to 2,797 s each on 4 vCPUs (AMD EPYC).", "r²SCAN relaxation of the glass in our DFT code, 6 runs (116 atoms): 190 to 754 s each on 16 vCPUs (AMD EPYC, Intel Xeon).", "levels of the glass in our DFT code, once with HSE06 and twice with dielectric-dependent PBE0, 6 runs (116 atoms): 586 to 992 s each on 16 vCPUs (AMD EPYC, Intel Xeon).", "melt and quench of the insulator on the channel with PET-MAD, 10 runs (220 atoms): 719 to 1,246 s each on 16 vCPUs (AMD EPYC, Intel Xeon).", "r²SCAN relaxation of the stack in our DFT code, 10 runs (220 atoms): 280 to 566 s each on 16 vCPUs (AMD EPYC, Intel Xeon)."]}